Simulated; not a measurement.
{"formula": "Th6AsSe2S3", "space_group": "C2/m", "property": "relaxed structure and formation energy", "method": {"name": "r²SCAN", "program": "our DFT code", "known_error": "On compounds other than oxides and halides in our tests, it missed measured formation enthalpies by 0.06 eV per atom and volumes by 1.6% on average. Its competing phases and elements may have used any of our builds. Put on one zero, their energies agreed within 0.13 meV per atom in nine of ten, but about one magnetic run in fifty ended in another state."}, "notes": ["A learned potential took the relaxation's first steps, and DFT finished it. No distortion of lower symmetry was looked for, except any that an order of spins or orbitals brings, so the crystal may be unstable against one.", "The values with spin–orbit coupling rest on a further run, with no atom moved. All the others leave it out. In our tests on ThN and ThTe, the coupling raised the formation energy by 0.01 eV per atom in our DFT code, but by 0.06 and 0.03 in VASP.", "The hull is built from a list of measured and predicted phases of these elements, in the same method. Most of those were relaxed by a learned potential and then loosely by DFT, which in a few left the potential's cell as it was.", "In our tests the cohesive energies of Th to Cm missed by up to 1 eV per atom.", "The states at the Fermi level are averaged over about 0.1 eV.", "A label such as Th1 counts that element's sites, in the structure's order.", "Our list of phases has no other structure of this formula, so none was compared.", "Thorium has no stable isotope, so this crystal is radioactive."], "values": {"formation_energy_eV_per_atom": -1.868, "energy_above_hull_meV_per_atom": 2, "cohesive_energy_eV_per_atom": 6.24, "band_gap_eV": 0.0, "states_at_fermi_level_per_eV_per_atom": 0.58, "unenhanced_sommerfeld_coefficient_mJ_per_K2_per_mol_of_atoms": 1.37, "density_g_per_cm3": 9.53, "volume_Å3_per_atom": 24.99, "magnetic_order": "none", "formation_energy_with_spin_orbit_eV_per_atom": -1.855, "band_gap_with_spin_orbit_eV": 0.0, "states_at_fermi_level_with_spin_orbit_per_eV_per_atom": 0.58, "dimensions_of_bonding": 3, "is_polar": false, "nearest_neighbours_Å": {"Th–S": 2.85, "Th–As": 2.97, "Th–Se": 3.0}, "neighbours": {"Th1": "3 S (2 at 2.85 and 1 at 2.88 Å), 1 As at 2.97 Å, 2 Se at 3.00 Å and 3 Th (1 at 3.94 and 2 at 3.96 Å) [ThS₃AsSe₂ octahedron]", "Th2": "3 S (2 at 2.85 and 1 at 2.88 Å), 1 As at 2.97 Å, 2 Se at 3.00 Å and 9 Th at 3.96 to 4.15 Å [ThS₃AsSe₂ octahedron]", "As": "6 Th at 2.97 Å", "Se": "6 Th at 3.00 Å", "S1": "6 Th (4 at 2.85 and 2 at 2.88 Å)", "S2": "6 Th (4 at 2.85 and 2 at 2.88 Å)"}, "lowest_mixture_of_other_formulas": [{"formula": "ThS", "space_group": "Fm-3m", "share_of_atoms": 0.5, "formation_energy_eV_per_atom": -2.041, "structure_is_from": "the Materials Project"}, {"formula": "Th2AsSe", "space_group": "R-3m", "share_of_atoms": 0.25, "formation_energy_eV_per_atom": -1.685, "structure_is_from": "Alexandria"}, {"formula": "Th6AsSe5", "space_group": "C2/m", "share_of_atoms": 0.25, "formation_energy_eV_per_atom": -1.712, "structure_is_from": "Alexandria"}], "energy_above_that_mixture_meV_per_atom": 2}, "structure": {"cell": {"a": 7.151, "b": 12.385, "c": 7.18, "beta": 109.39}, "sites": [["Th", "4i", 0.2418, 0, 0.7342], ["Th", "8j", 0.246, 0.335, 0.7336], ["As", "2a", 0, 0, 0], ["Se", "4g", 0, 0.3331, 0], ["S", "2d", 0, 0.5, 0.5], ["S", "4h", 0, 0.1665, 0.5]], "relaxed_in": "r²SCAN", "before_relaxation": {"source": "a calculated one from the Alexandria database", "space_group": "C2/m", "cell": {"a": 7.147, "b": 12.387, "c": 7.179, "beta": 109.42}, "sites": [["Th", "4i", 0.2425, 0, 0.7345], ["Th", "8j", 0.246, 0.3346, 0.7338], ["As", "2a", 0, 0, 0], ["Se", "4g", 0, 0.3331, 0], ["S", "2d", 0, 0.5, 0.5], ["S", "4h", 0, 0.1662, 0.5]]}}, "notes_on_the_results": {"notes": ["Through its 1 As, 2 Se and 3 S, each Th shares edges with 12 Th, and corners with 6 Th (Th–S/As/Se–Th 179 to 180°).", "The formation energy is relative to fcc Th, black As (not its usual form), trigonal Se and orthorhombic S₈.", "No lower state came from starting with parallel or opposed spins. The first, coarse run had moments, which died in the relaxation."]}, "run_times": {"relaxation_and_ground_state": ["The learned potential PET-MAD, first guess at the structure, which DFT may not use (12 atoms): 10 s on 4 vCPUs (AMD EPYC).", "Our DFT code, r²SCAN single point, 3 runs (12 atoms): from 21 s (36 k-points, spin-polarised) to 51 s (150 k-points, light settings) on 4 vCPUs, summing to 1.7 min.", "Our DFT code, r²SCAN single point, 9 runs: from 12 s to 30 s (both of those: 12 atoms, 5×5×5 k-mesh, spin-polarised, light settings) on 16 vCPUs (Intel Xeon), summing to 3.3 min.", "Our DFT code, r²SCAN relaxation, 3 runs (12 atoms): from 26 s (288 k-points, 4 steps) to 37 s (135 k-points, spin-polarised, 5 steps) on 16 vCPUs (Intel Xeon), summing to 99 s.", "Our DFT code, r²SCAN single point with band energies (12 atoms, 180 k-points, bands at 241 k-points): 26 s on 16 vCPUs (Intel Xeon).", "Our DFT code, r²SCAN single point with density of states (12 atoms, 4×4×4 k-mesh, 8×8×8 k-mesh for the density of states): 9 s on 16 vCPUs (Intel Xeon).", "Our DFT code, r²SCAN+SOC single point with density of states (12 atoms, 4×4×4 k-mesh, 8×8×8 k-mesh for the density of states): 89 s on 16 vCPUs (Intel Xeon).", "Together these used 2.0 vCPU-hours."]}}